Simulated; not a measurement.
{"formula": "Sr3CaRh", "space_group": "C222_1", "property": "Bader charges", "method": {"name": "r²SCAN+rVV10, with Bader's analysis of the density", "program": "our DFT code", "known_error": "In our tests on over 100 crystals, our DFT code's and VASP's mean charges of an element differed by 0.01 e in the median, and by about 0.3 e at most, in perchlorates, where our DFT code's match a calculation with all the electrons."}, "notes": ["Sites are numbered by element in the order of the structure's list, and are given only where an element's atoms differ by 0.05 e or more.", "A Bader charge is not an oxidation state: in a salt it's usually smaller, and in an alloy it also counts how the atoms share the space.", "Our own script averages the atoms' charges, and gives any maximum of the density on a bond between two like atoms of a non-metal or metalloid to those atoms.", "Electrons between the atoms, as in an electride, count as an atom's unless the density has a maximum there."], "structure": {"cell": {"a": 8.256, "b": 14.578, "c": 6.876}, "sites": [["Sr", "4b", 0, 0.0768, 0.25], ["Sr", "8c", 0.2463, 0.3354, 0.2291], ["Ca", "4b", 0, 0.5724, 0.25], ["Rh", "4a", 0.7409, 0, 0]], "relaxed_in": "r²SCAN+rVV10", "starting_structure": "a calculated one from the Alexandria database"}, "values": {"mean_charges_e": {"Sr": 0.69, "Ca": 0.93, "Rh": -2.99}, "charges_of_unlike_sites_e": {"Sr1": 0.91, "Sr2": 0.58}, "mean_basin_volumes_Å3": {"Sr": 38.9, "Ca": 27.3, "Rh": 62.9}}, "ground_state": {"method": "r²SCAN+rVV10", "program": "our DFT code", "energy_above_hull_meV_per_atom": 31, "magnetic_order": "none"}, "run_times": {"this_property": ["Our DFT code, r²SCAN+rVV10 single point with Bader charges (10 atoms, 216 k-points): 24 s on 16 vCPUs (AMD EPYC)."]}}